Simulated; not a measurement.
{"formula": "Sb2S3", "space_group": "Pnma", "property": "the electronic and static permittivities, Born charges and optical vibrations at Γ", "method": {"name": "the dielectric response, starting from the crystal as relaxed in revPBE+D3", "program": "our DFT code", "run_in": "revPBE+D3", "as_run": ["Our DFT code calculated the response to a field and the vibrations at Γ by perturbation theory in revPBE+D3, for the relaxed crystal. The k-mesh may be coarse for the vibrations. It wasn't refined further, since a small error in their forces would change the static permittivity by under 4%."], "by_quantity": ["birefringence: revPBE+D3, of the electrons alone, at long wavelengths; in size", "refractive index: revPBE+D3, of the electrons alone, at long wavelengths"], "in_general": "Perturbation theory gives the electronic permittivity and, except in most magnets, the Born charges. Where it can't take the ground state's functional, another stands in. Harmonic vibrations give the ions' part. Against measurements, r²SCAN's electronic permittivity was typically 5% off (HSE06's 2%), at worst 31% high or 66% low, and the top frequency 3%. Across 120 crystals, r²SCAN's static permittivity was typically 4% off below 20, and 21% above. Our DFT code gives the electrons' response and force constants. A repeat uses VASP. Our own scripts take slopes where runs give only forces or Berry phases, impose symmetry and sum rules, find the modes, and apply Gonze and Lee's formulas.", "caveats": ["In our tests r²SCAN's ε∞ was 7% above measurement in GaAs, but 29% in Cu₂O, whose band edge has d states."]}, "notes": ["Our DFT code calculated the response to a field and the vibrations at Γ by perturbation theory in revPBE+D3, for the relaxed crystal. The k-mesh may be coarse for the vibrations. It wasn't refined further, since a small error in their forces would change the static permittivity by under 4%."], "caution": "Some of these results are doubtful; see the notes after them.", "values": {"electronic_permittivity": 16.12, "static_permittivity": 79.2, "refractive_index": 4.015, "birefringence": 0.744, "lowest_optical_vibration_at_Γ_in_cm⁻¹": 32, "highest_vibration_at_Γ_without_the_longitudinal_shift_in_cm⁻¹": 327, "highest_vibration_at_Γ_with_the_longitudinal_shift_in_cm⁻¹": 327}, "structure": {"cell": {"a": 10.905, "b": 3.825, "c": 10.813}, "sites": [["Sb", "4c", 0.0147, 0.25, 0.1738], ["Sb", "4c", 0.3412, 0.25, 0.965], ["S", "4c", 0.0525, 0.25, 0.6271], ["S", "4c", 0.2138, 0.25, 0.3033], ["S", "4c", 0.3757, 0.25, 0.5594]], "relaxed_in": "revPBE+D3", "starting_structure": "a measured one from the Crystallography Open Database"}, "notes_on_the_results": {"notes": ["Electronic permittivity ε∞, with the ions held: 12.52 along a, 18.35 along b and 17.50 along c, with a mean of 16.12. Well below the gap and above the vibrations, the mean gives a refractive index of 4.015, and the birefringence is 0.744. Light that passes straight through the layers has indices of 4.183 and 4.283, which differ by 0.100. In revPBE+D3, whose gaps are usually too narrow, the least direct gap is only 1.05 eV, so the index and the figures that follow from it may be too large. In our tests r²SCAN's ε∞ was 7% above measurement in GaAs, but 29% in Cu₂O, whose band edge has d states.", "Born charges in e, as means over directions: Sb1 +5.42 (principal values +3.08, +5.61 and +7.56), Sb2 +5.05 (principal values +3.38, +4.61 and +7.16), S1 −3.57 (principal values −4.51, −4.17 and −2.04), S2 −3.19 (principal values −3.88, −3.82 and −1.88), S3 −3.71 (principal values −4.73, −4.56 and −1.84).", "Static permittivity, with the ions free and the cell held: 19.2 along a, 102 along b and 116 along c, with a mean of 79.2. For a field straight across the layers it is 19.2. Of the 63.1 that the ions add to the mean, 19.5 comes from the vibration at 123 cm⁻¹ (kinetic energy 72% S and 28% Sb), 14.0 from that at 79 cm⁻¹ (73% Sb and 27% S) and 11.6 from that at 90 cm⁻¹ (57% Sb and 43% S). The lowest vibration that adds 0.1 or more is at 37 cm⁻¹ (85% Sb and 15% S), and adds 0.22. The polar vibrations' mean frequency, weighted by what each adds and taken over inverse squares, is 87 cm⁻¹.", "Optical vibrations at Γ, without the longitudinal shift, run from 32 to 327 cm⁻¹, and number 57. The lowest one's kinetic energy is 82% Sb and 18% S, and the highest one's 83% S and 17% Sb. With the field that a long polar wave brings, the highest frequency in any direction is 327 cm⁻¹."], "on_the_method": {"caveats": ["In revPBE+D3, whose gaps are usually too narrow, the least direct gap is only 1.05 eV, so the index and the figures that follow from it may be too large."]}}, "run_times": {"this_calculation": ["Our DFT code, revPBE+D3 DFPT Γ-point phonons, permittivity and Born charges with their ground state (20 atoms, 48 k-points, 256-point k-mesh for the field's response in a reduced basis): 24 min on 16 vCPUs (Intel Xeon).", "Our DFT code, revPBE+D3 DFPT permittivity and Born charges with their ground state (20 atoms, 224 k-points, 1,152-point k-mesh for the field's response in a reduced basis): 19 min on 16 vCPUs (Intel Xeon).", "Together these used 11 vCPU-hours."]}}